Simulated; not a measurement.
{"formula": "CoPt5Sb", "space_group": "P4/mmm", "property": "magnetic ground state among collinear orders", "method": {"name": "r²SCAN", "program": "dft", "known_error": "On metals of V to Ni other than oxides and halides in our tests, it told rightly whether a magnet has a net moment or is an antiferromagnet in 82 of 96, made strong magnets' net moments 14% too large on average, and gave moments to 13 of 22 that have no magnetic order. Its competing phases and elements may have used any of our builds. Put on one zero, their energies agreed within 0.13 meV per atom in nine of ten, but about one magnetic run in fifty ended in another state."}, "notes": ["The moments are spins alone, and a site's is that within a sphere whose radius is about 0.4 of its atom's shortest bond.", "A label such as Pt2 counts that element's sites, in the structure's order.", "The values with spin–orbit coupling rest on a further run, with no atom moved and the spins started along c. All the others leave it out.", "r²SCAN puts the magnetic metals Cr, Fe and Co too low in energy beside many of their compounds, so one that has been made can seem unstable, most of all where that element is among its competing phases.", "Plain r²SCAN's moments in the antiferromagnetic metals that we tested were about right where the measured ones are large, but 1 to 2 μB too high where those are about 2 μB or less. Plain r²SCAN also gives moments, small or large, to many metals that have no magnetic order."], "caution": "Some of these results are doubtful; see the notes after them.", "structure": {"cell": {"a": 3.905, "c": 7.613}, "sites": [["Co", "1a", 0, 0, 0], ["Pt", "1c", 0.5, 0.5, 0], ["Pt", "4i", 0, 0.5, 0.2548], ["Sb", "1d", 0.5, 0.5, 0.5]], "relaxed_in": "r²SCAN", "starting_structure": "a calculated one from the Alexandria database"}, "values": {"magnetic_order": "antiferromagnetic", "kind_of_order_is_decided_in_this_method": true, "net_moment_μB_per_formula_unit": 0.0, "site_moments_μB": {"Co": [2.39, -2.39], "Pt2": [0.06, -0.06, 0.0]}, "with_spin_orbit": {"sizes_of_spin_moments_μB": {"Co": 2.36}}, "without_it_on_the_same_k_points": {"sizes_of_spin_moments_μB": {"Co": 2.38}}, "list_of_orders": [{"order": "the ground state's order (spins opposed in half of the Co–Co pairs at 3.92 Å and none at 7.56 Å)", "energy_meV_per_magnetic_atom": -51}, {"order": "spins opposed in half of the Co–Co pairs at 3.92 Å and all at 7.56 Å", "energy_meV_per_magnetic_atom": -47}, {"order": "spins opposed in none of the Co–Co pairs at 3.92 Å and all at 7.56 Å", "energy_meV_per_magnetic_atom": -30}, {"order": "spins opposed in all of the Co–Co pairs at 3.92 Å and all at 7.56 Å", "energy_meV_per_magnetic_atom": -21}, {"order": "parallel spins", "energy_meV_per_magnetic_atom": 0}]}, "ground_state": {"method": "r²SCAN", "program": "dft", "energy_above_hull_meV_per_atom": 4}, "notes_on_the_results": {"notes": ["By their coarse meshes of k-points, the list's energies can be several meV off.", "Spins are opposed in half of the Co–Co pairs at 3.91 Å and in all at 5.52 Å. The spins form alternating (100) layers, 3.9 Å apart.", "This is the lowest state found from seven collinear starts. The list's distances and energies, per Co, are from rougher runs with fewer k-points, on the structure relaxed from parallel spins. With the two compared states relaxed and with the full k-points, this state lies 52 meV per Co below parallel spins. The list leaves out further states, from +22 up."]}}